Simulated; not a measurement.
{"material": "amorphous SiO₂/largely crystalline HfO₂ with an oxide layer of 50% Lu and 50% Nd", "family": "dipole layers between amorphous silica and largely crystalline hafnia", "design": {"dopant": "Lu", "codopant": "Nd", "share": 50}, "added_cations_1e14_per_cm2": {"Lu": 3.63, "Nd": 3.63}, "method": "Learned potentials made this structure. NEP89 quenched the two films, and PET-MAD relaxed them, and then, with every mass set to 25 u, melted the middle of the stack at 5000 K, held it at 3200 K for 4.5 ps, cooled it to 1400 K in 9 ps and then to 100 K, and relaxed it. r²SCAN in our DFT code at 500 eV (PAW, Γ point, dipole correction) then relaxed it for up to 12 steps, towards 0.12 eV/Å. Atoms tagged 0 stayed where the potentials put them, and those tagged 2 moved as one body. The undoped stacks' and crystalline oxides' values were calculated beforehand in our DFT code, with the same PAW files. A threshold shift is the vacuum step of a blank, which is the same stack with a layer of HfO₂, less this stack's. The learned potential is poor for open 4f shells, so it melted La in place of Nd, and only the DFT relaxation tells the two apart. There Nd is trivalent, with its 4f electrons held in the core, so their levels are left out of the gap.", "check_against_measurements": "This method missed its check: for six elements, differences between mean shifts were 0.32 V off, where 0.25 was allowed and predicting no change gives 0.44. That supports a large change's direction, and not its size. The other quantities are unchecked. No measured shift was compared for Lu. No measured shift was compared for Nd.", "limits": "There is no silicon channel, gate metal or fixed charge, and the layer was put at the interface by hand. The potentials have no explicit long-range electrostatics. PET-MAD's energies favour large dipoles more than r²SCAN's do, so it probably exaggerates differences between layers. The slab's free faces can set its gap. The melt's height is fixed by an assumed volume for each oxide, which the added thickness mostly repeats.", "note": "This is one small glass. Its step scatters from glass to glass by 0.6 to 1.2 V, depending on the layer, so only the mean of many is a prediction. A state's shares are as our DFT code divides it among the atoms, and another division would give other shares.", "caution": "Some of these results are doubtful; see the notes after them.", "zero_of_the_shifts": "The blank only adds HfO₂ to HfO₂, which should shift nothing, yet its vacuum step lies 0.26 ± 0.05 V from that of the stack with no layer, for an unknown cause. So the zero of these shifts is unsure by about that much, and those from the blank were mostly more negative than the measured ones.", "threshold_shift_of_all_cells_V": {"mean": -0.295, "standard_error": 0.064, "cells": 128, "mean_from_the_stack_with_no_layer": -0.03}, "r2SCAN": {"vacuum_step_hafnia_less_silica_eV": -1.77, "slab_gap_eV": 3.362, "highest_filled_state_shares": {"O": 0.93, "Si": 0.01, "Hf": 0.01, "Nd": 0.01, "Lu": 0.05}, "lowest_empty_state_shares": {"O": 0.36, "Si": 0.0, "Hf": 0.63, "Nd": 0.0, "Lu": 0.0}, "threshold_shift_V": 1.316, "largest_force_left_eV_per_angstrom": 0.222, "dopants": {"Lu": {"effective_coordination_number": 5.39, "oxygen_bond_angstrom": 2.227, "share_of_its_oxygens_on_Si": 0.48, "share_of_its_oxygens_on_Hf": 0.52}, "Nd": {"effective_coordination_number": 5.47, "oxygen_bond_angstrom": 2.374, "share_of_its_oxygens_on_Si": 0.58, "share_of_its_oxygens_on_Hf": 0.42}}, "Si_O_Si_bridges": 41, "oxygens_on_one_Si": 14, "O_O_bonds": 0}, "structure_from_the_learned_potentials": {"cell_angstrom": [10.5, 10.5, 30.0], "elements": "O O Si Si Si O O O Si O O Si O O Si O Si O Si Si O O O O O Si O Si O O O O Si O Si Si O O Si O O O O Si O O O O O O Si O O Si O O O O O O Si O Si O Si Si O O O Si Si O O O O O O O Hf O O Hf O Hf O Hf Hf O Hf O Hf Hf O O Hf O O O Hf O O O O O O Hf O O Hf O O Hf O O Hf O Hf O Hf O Hf Hf Hf O Hf O Hf O O O Hf O O O O O O O O O Hf O O Hf O Nd Lu O O O Nd O O Lu Lu Nd O O Lu O O O Nd O", "tags": "11100011100110011011101000011110000000100010011110101111001111101011100022111121112122111221121122212221122111211111211112212211121212112211111211111111111111111111", "positions_angstrom": [[3.704, 0.591, 10.49], [9.285, 0.531, 11.151], [0.772, 6.349, 11.242], [5.177, 0.056, 7.147], [10.236, 8.836, 7.533], [8.065, 0.122, 8.846], [5.466, 4.818, 11.077], [1.254, 0.33, 10.872], [6.424, 3.624, 14.428], [1.141, 4.42, 7.926], [4.697, 5.555, 5.966], [1.563, 3.336, 11.793], [7.275, 2.313, 14.112], [2.021, 5.082, 5.562], [1.091, 3.98, 6.36], [1.581, 7.388, 12.159], [1.131, 9.513, 17.682], [6.965, 6.523, 7.11], [8.994, 9.956, 9.98], [4.802, 4.214, 9.685], [1.165, 6.437, 9.669], [5.476, 10.496, 8.71], [7.972, 6.751, 9.46], [4.266, 1.364, 6.748], [8.49, 2.088, 7.117], [3.159, 6.142, 6.092], [2.283, 10.496, 5.776], [5.203, 1.014, 9.975], [1.026, 4.843, 11.66], [2.038, 2.708, 10.345], [7.322, 10.457, 15.197], [9.384, 10.019, 6.737], [2.674, 8.983, 6.29], [4.204, 9.258, 6.868], [2.622, 1.268, 6.76], [8.585, 3.684, 6.773], [8.774, 4.814, 7.954], [2.877, 6.382, 7.679], [2.292, 1.16, 9.951], [6.706, 0.15, 6.541], [2.934, 7.616, 5.408], [1.292, 8.655, 7.122], [0.263, 0.183, 13.386], [8.154, 0.487, 7.268], [1.854, 2.555, 6.182], [8.315, 8.831, 10.966], [3.283, 4.8, 9.621], [1.195, 0.392, 16.839], [6.815, 4.892, 13.503], [9.471, 7.399, 7.34], [6.007, 5.698, 12.331], [7.084, 4.106, 6.183], [7.127, 6.755, 11.88], [0.154, 0.892, 11.951], [6.224, 0.868, 11.161], [6.025, 9.017, 13.2], [10.009, 3.853, 5.927], [5.543, 4.683, 8.33], [10.208, 8.705, 17.546], [9.709, 6.697, 11.476], [8.301, 7.217, 10.928], [5.305, 7.905, 15.46], [2.025, 7.579, 13.718], [2.164, 1.002, 8.32], [4.942, 8.05, 13.876], [2.068, 5.464, 8.743], [3.372, 8.519, 13.661], [4.969, 2.61, 9.61], [4.881, 3.282, 14.314], [8.352, 6.4, 7.972], [6.032, 5.204, 6.856], [10.206, 9.215, 9.113], [9.321, 3.107, 22.947], [1.815, 9.968, 22.328], [1.505, 6.537, 18.747], [9.889, 0.229, 19.021], [4.234, 6.46, 18.955], [7.484, 4.5, 20.91], [3.258, 8.368, 22.777], [4.652, 0.938, 20.798], [9.894, 1.585, 21.112], [0.894, 2.592, 16.942], [9.899, 8.451, 24.592], [5.792, 3.526, 21.515], [1.846, 1.373, 24.253], [3.026, 1.331, 22.59], [5.713, 3.728, 17.792], [4.969, 5.455, 21.666], [8.358, 1.452, 19.512], [4.075, 3.15, 22.743], [8.632, 1.188, 22.743], [0.496, 10.31, 20.679], [4.131, 4.59, 16.947], [6.756, 4.524, 23.488], [5.889, 9.968, 21.508], [10.053, 3.131, 18.942], [9.712, 6.801, 22.706], [7.158, 7.514, 24.518], [5.883, 6.388, 23.567], [1.812, 9.816, 19.164], [9.826, 9.943, 22.452], [1.45, 3.323, 22.454], [1.926, 8.419, 24.407], [7.115, 1.899, 21.506], [9.727, 2.445, 16.07], [0.572, 6.694, 24.167], [1.669, 6.583, 22.468], [2.044, 1.447, 20.758], [6.134, 6.676, 20.186], [2.278, 4.791, 20.571], [1.838, 4.798, 24.476], [3.462, 8.332, 18.973], [8.87, 7.365, 14.986], [1.002, 8.501, 14.584], [8.492, 8.95, 18.754], [9.14, 5.678, 17.409], [8.665, 5.011, 22.708], [2.756, 7.994, 20.844], [0.941, 3.182, 20.414], [2.684, 3.248, 12.896], [0.815, 6.731, 20.599], [2.969, 4.944, 22.768], [0.458, 3.156, 24.148], [7.697, 10.083, 20.425], [8.328, 8.311, 23.113], [9.841, 1.191, 24.435], [2.826, 4.99, 18.464], [10.074, 5.049, 20.738], [5.16, 1.821, 17.537], [7.325, 10.104, 23.111], [3.862, 1.411, 19.029], [9.862, 4.982, 24.488], [7.623, 0.416, 17.944], [5.342, 8.159, 22.33], [7.347, 6.762, 22.097], [5.447, 8.569, 19.929], [3.887, 6.534, 23.828], [4.253, 10.292, 23.015], [2.293, 8.469, 17.158], [10.32, 8.406, 20.365], [8.618, 4.848, 19.079], [7.122, 8.404, 17.446], [7.61, 3.046, 18.465], [0.633, 10.041, 24.041], [6.818, 3.946, 16.007], [8.711, 9.216, 13.838], [2.999, 4.109, 14.815], [4.203, 0.141, 15.108], [4.89, 6.544, 13.14], [4.838, 3.374, 19.68], [5.534, 0.848, 13.323], [8.07, 7.117, 19.638], [1.504, 4.571, 16.858], [2.093, 0.109, 14.871], [5.678, 9.886, 16.578], [0.426, 6.725, 16.27], [0.22, 2.486, 12.139], [2.278, 2.855, 18.691], [7.852, 1.798, 16.201], [4.228, 10.084, 18.27], [2.075, 2.286, 15.41], [6.599, 5.432, 18.555], [7.155, 6.519, 16.176], [2.145, 6.15, 14.481]]}, "structure_after_r2SCAN": {"cell_angstrom": [10.5, 10.5, 30.0], "elements": "O O Si Si Si O O O Si O O Si O O Si O Si O Si Si O O O O O Si O Si O O O O Si O Si Si O O Si O O O O Si O O O O O O Si O O Si O O O O O O Si O Si O Si Si O O O Si Si O O O O O O O Hf O O Hf O Hf O Hf Hf O Hf O Hf Hf O O Hf O O O Hf O O O O O O Hf O O Hf O O Hf O O Hf O Hf O Hf O Hf Hf Hf O Hf O Hf O O O Hf O O O O O O O O O Hf O O Hf O Nd Lu O O O Nd O O Lu Lu Nd O O Lu O O O Nd O", "tags": "11100011100110011011101000011110000000100010011110101111001111101011100022111121112122111221121122212221122111211111211112212211121212112211111211111111111111111111", "positions_angstrom": [[3.702, 0.579, 10.513], [9.351, 0.416, 11.173], [0.634, 6.12, 11.222], [5.177, 0.056, 7.147], [10.236, 8.836, 7.533], [8.065, 0.122, 8.846], [5.539, 4.62, 10.996], [1.316, 0.142, 10.846], [6.419, 3.152, 14.25], [1.141, 4.42, 7.926], [4.697, 5.555, 5.966], [1.378, 3.252, 11.741], [7.401, 1.926, 13.954], [2.021, 5.082, 5.562], [1.091, 3.98, 6.36], [1.702, 6.77, 12.224], [1.16, 8.841, 17.486], [6.965, 6.523, 7.11], [8.961, 9.908, 9.978], [4.771, 4.145, 9.629], [1.121, 6.367, 9.696], [5.476, 10.496, 8.71], [8.02, 6.68, 9.486], [4.266, 1.364, 6.748], [8.49, 2.088, 7.117], [3.159, 6.142, 6.092], [2.283, 10.496, 5.776], [5.179, 1.012, 9.962], [0.433, 4.55, 11.431], [1.862, 2.602, 10.322], [7.477, 9.924, 14.976], [9.384, 10.019, 6.737], [2.674, 8.983, 6.29], [4.204, 9.258, 6.868], [2.622, 1.268, 6.76], [8.585, 3.684, 6.773], [8.774, 4.814, 7.954], [2.877, 6.382, 7.679], [2.275, 1.085, 9.948], [6.706, 0.15, 6.541], [2.934, 7.616, 5.408], [1.292, 8.655, 7.122], [0.393, -0.33, 13.296], [8.154, 0.487, 7.268], [1.854, 2.555, 6.182], [8.168, 8.798, 10.923], [3.256, 4.752, 9.621], [1.307, -0.248, 16.695], [6.764, 4.542, 13.476], [9.471, 7.399, 7.34], [6.048, 5.422, 12.282], [7.084, 4.106, 6.183], [7.212, 6.488, 11.926], [0.249, 0.597, 11.987], [6.236, 0.908, 11.115], [5.839, 8.599, 12.942], [10.009, 3.853, 5.927], [5.543, 4.683, 8.33], [10.223, 8.068, 17.348], [9.732, 6.899, 11.558], [8.253, 7.188, 10.949], [5.45, 7.416, 15.316], [2.011, 7.025, 13.784], [2.164, 1.002, 8.32], [4.919, 7.64, 13.795], [2.068, 5.464, 8.743], [3.3, 8.039, 13.804], [4.88, 2.551, 9.481], [4.907, 2.692, 14.072], [8.352, 6.4, 7.972], [6.032, 5.204, 6.856], [10.206, 9.215, 9.113], [9.286, 2.357, 22.767], [1.78, 9.217, 22.148], [1.485, 5.846, 18.564], [9.875, -0.479, 18.867], [4.203, 5.773, 18.817], [7.459, 3.738, 20.738], [3.222, 7.618, 22.597], [4.649, 0.268, 20.649], [9.887, 0.847, 20.96], [0.985, 1.919, 16.698], [9.864, 7.701, 24.412], [5.754, 2.777, 21.341], [1.811, 0.622, 24.073], [2.992, 0.581, 22.41], [5.695, 3.084, 17.637], [4.938, 4.716, 21.497], [8.356, 0.789, 19.306], [4.04, 2.399, 22.563], [8.597, 0.438, 22.562], [0.467, 9.58, 20.506], [4.109, 3.936, 16.799], [6.721, 3.773, 23.307], [5.861, 9.259, 21.331], [9.983, 2.385, 18.81], [9.677, 6.051, 22.526], [7.123, 6.764, 24.338], [5.848, 5.637, 23.386], [1.787, 9.069, 19.0], [9.791, 9.192, 22.272], [1.415, 2.573, 22.273], [1.892, 7.669, 24.227], [7.086, 1.167, 21.343], [9.806, 1.804, 15.864], [0.537, 5.944, 23.987], [1.634, 5.833, 22.288], [2.028, 0.71, 20.568], [6.082, 5.99, 20.041], [2.232, 4.071, 20.396], [1.803, 4.048, 24.296], [3.452, 7.655, 18.796], [8.953, 6.702, 14.95], [0.886, 7.937, 14.536], [8.52, 8.238, 18.637], [9.116, 5.025, 17.295], [8.63, 4.261, 22.528], [2.728, 7.261, 20.666], [0.893, 2.44, 20.236], [2.58, 3.595, 12.693], [0.802, 6.007, 20.419], [2.934, 4.194, 22.588], [0.422, 2.406, 23.967], [7.675, 9.377, 20.241], [8.293, 7.56, 22.933], [9.806, 0.44, 24.255], [2.806, 4.298, 18.318], [10.053, 4.333, 20.557], [5.158, 1.168, 17.405], [7.29, 9.354, 22.931], [3.853, 0.736, 18.871], [9.827, 4.231, 24.308], [7.628, -0.206, 17.743], [5.307, 7.409, 22.15], [7.308, 6.011, 21.93], [5.407, 7.891, 19.768], [3.852, 5.784, 23.648], [4.218, 9.541, 22.835], [2.302, 7.781, 16.967], [10.291, 7.672, 20.173], [8.579, 4.155, 18.926], [7.147, 7.748, 17.34], [7.596, 2.384, 18.221], [0.598, 9.29, 23.861], [6.752, 3.432, 15.856], [9.126, 8.628, 13.9], [3.048, 3.605, 14.701], [4.376, -0.37, 14.987], [4.838, 6.161, 13.048], [4.783, 2.713, 19.509], [5.822, 0.318, 13.245], [8.031, 6.427, 19.531], [1.489, 3.908, 16.712], [2.292, -0.501, 14.736], [5.82, 9.342, 16.472], [0.402, 6.07, 16.212], [0.387, 2.142, 12.411], [2.24, 2.145, 18.512], [7.915, 1.283, 16.008], [4.22, 9.416, 18.105], [2.157, 1.686, 15.146], [6.568, 4.768, 18.414], [7.202, 5.909, 16.031], [2.176, 5.675, 14.64]]}, "notes_on_the_results": {"known_limit": "Where our DFT code holds a lanthanide's 4f shell in the core, it uses pslibrary's PAW files with an added f projector. That projector was set by agreement with VASP, so a repeat in VASP isn't wholly independent. "}, "run_times": ["melt and quench of 2 cells with the learned potential PET-MAD, 64 runs (164 atoms): 2,451 to 6,297 s each on 4 vCPUs (AMD EPYC, Intel Xeon).", "r²SCAN relaxation in our DFT code, 128 runs (164 atoms): 128 to 1,250 s each on 16 vCPUs (AMD EPYC, Intel Xeon).", "HSE06 single point in our DFT code, 4 runs (164 atoms): 422 to 1,020 s each on 16 vCPUs (AMD EPYC, Intel Xeon)."]}